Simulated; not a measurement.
{"formula": "BaRhAs", "space_group": "P2_13", "property": "relaxed structure and formation energy", "method": {"name": "r²SCAN+rVV10", "program": "dft", "known_error": "On compounds with a large volume per atom in our tests, it missed measured formation enthalpies by 0.06 eV per atom and volumes by 1.7% on average. Its competing phases and elements may have used any of our builds. Put on one zero, their energies agreed within 0.13 meV per atom in nine of ten, but about one magnetic run in fifty ended in another state."}, "notes": ["A learned potential took the relaxation's first steps, and DFT finished it. No distortion of lower symmetry was looked for, except any that an order of spins or orbitals brings, so the crystal may be unstable against one.", "The hull is built from a list of measured and predicted phases of these elements, in the same method. Most of those were relaxed by a learned potential and then loosely by DFT, which in a few left the potential's cell as it was.", "In our tests the cohesive energies of 22 transition metals missed by 0.4 eV per atom on average, and a compound carries its elements' errors in proportion.", "The states at the Fermi level are averaged over about 0.1 eV.", "The formation energy is relative to bcc Ba, fcc Rh and grey As.", "Our list of phases has no other structure of this formula, so none was compared."], "structure": {"cell": {"a": 6.658}, "sites": [["Ba", "4a", 0.1151, 0.1151, 0.1151], ["Rh", "4a", 0.8437, 0.8437, 0.8437], ["As", "4a", 0.4078, 0.4078, 0.4078]], "relaxed_in": "r²SCAN+rVV10", "before_relaxation": {"source": "a calculated one, made by putting other elements into a structure from the Materials Project or the Crystallography Open Database and relaxing it with the learned potential PET-OMat", "space_group": "P2_13", "cell": {"a": 6.751}, "sites": [["Ba", "4a", 0.1152, 0.1152, 0.1152], ["Rh", "4a", 0.8437, 0.8437, 0.8437], ["As", "4a", 0.4066, 0.4066, 0.4066]]}}, "values": {"formation_energy_eV_per_atom": -1.025, "energy_above_hull_meV_per_atom": 0, "cohesive_energy_eV_per_atom": 4.73, "band_gap_eV": 0.0, "states_at_fermi_level_per_eV_per_atom": 0.26, "unenhanced_sommerfeld_coefficient_mJ_per_K2_per_mol_of_atoms": 0.62, "density_g_per_cm3": 7.09, "volume_Å3_per_atom": 24.6, "magnetic_order": "none", "dimensions_of_bonding": 3, "is_polar": false, "nearest_neighbours_Å": {"Rh–As": 2.39, "Ba–Rh": 3.13}, "neighbours": {"Ba": "4 Rh (1 at 3.13 and 3 at 3.42 Å) and 4 As (1 at 3.38 and 3 at 3.47 Å) [3 more As at 3.75 Å]", "Rh": "3 As at 2.39 Å and 4 Ba (1 at 3.13 and 3 at 3.42 Å) [RhAs₃ trigonal plane]", "As": "3 Rh at 2.39 Å and 4 Ba (1 at 3.38 and 3 at 3.47 Å)"}, "lowest_mixture_of_other_formulas": [{"formula": "Ba3As2", "space_group": "I-42d", "share_of_atoms": 0.417, "formation_energy_eV_per_atom": -1.353, "structure_is_by_analogy": true}, {"formula": "BaRh2As2", "space_group": "I4/mmm", "share_of_atoms": 0.417, "formation_energy_eV_per_atom": -0.94, "structure_is_from": "the Materials Project"}, {"formula": "Rh", "share_of_atoms": 0.167}], "energy_above_that_mixture_meV_per_atom": -70}, "notes_on_the_results": {"notes": ["Through its 4 As, Ba shares edges with 3 Rh, and corners with 12 Ba (Ba–As–Ba 72 to 137°) and 6 Rh. Through its 3 As, Rh shares edges with 3 Ba, and corners with 6 Ba and 6 Rh (Rh–As–Rh 119°).", "The relaxed crystal is itself among the listed phases, one from OQMD.", "No lower state came from starting with parallel spins.", "It has no gap, as the valence and conduction bands overlap, by at least 0.65 eV."]}, "run_times": {"relaxation_and_ground_state": ["The learned potential PET-MAD, first guess at the structure, which DFT may not use (12 atoms): 8 s on 4 vCPUs (Intel Xeon).", "r²SCAN+rVV10 single point, 5 runs (12 atoms): from 10 s to 26 s (both of those: 108 k-points, spin-polarised, light settings) on 4 vCPUs, summing to 90 s.", "r²SCAN+rVV10 relaxation (12 atoms, 128 k-points, 4 steps): 18 s on 4 vCPUs (Intel Xeon 6975P-C).", "r²SCAN+rVV10 single point with band energies, 3 runs (12 atoms, 250 k-points): from 26 s (bands at 9 k-points) to 28 s (bands at 58 k-points) on 4 vCPUs, summing to 80 s.", "r²SCAN+rVV10 single point with band energies (12 atoms, 250 k-points, bands at 163 k-points): 17 s on 16 vCPUs (AMD EPYC).", "Together these used 18 vCPU-minutes."]}}